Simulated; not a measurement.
{"formula": "BiAlBr6", "space_group": "P-1", "property": "Seebeck coefficient against doping and temperature", "of": {"carriers": "holes"}, "method": {"name": "Boltzmann equation at a constant relaxation time, on r²SCAN's bands with spin–orbit coupling and without rVV10", "program": "The DFT code and BoltzTraP2 26.3.1", "known_error": "In our only tests with gaps over 1 eV in r²SCAN, on three oxides and TiCoSb, whose gaps reach 2.2 eV, it fell short of all 14 measured coefficients, typically by a third. Our checks add no k-points between the lines that a note describes, so a value can occasionally be off by several times what they show, above all where many bands cross near an edge, as in a supercell."}, "notes": ["Each mass is that of one parabolic band with as many holes and the same conductivity or Seebeck coefficient.", "The values without an axis are for grains of all orientations side by side. In so low a symmetry the axes are the conductivity's principal ones, which are found anew at each doping and temperature.", "While one sign of carrier conducts, the coefficient depends on how the relaxation time changes with energy, and not on its length. The second set of values has scattering in proportion to the density of states, which in doped crystals missed measurements by more, nearly always falling short, and sometimes had the wrong sign.", "The highest power factor is sought among the dopings of 10¹⁷ to 10²¹ per cm³ that give the coefficient the carriers' own sign, and leave the Fermi level within 0.5 eV of the gap.", "Doping only moves the Fermi level in the static crystal's bands, which is crude at 10²¹ per cm³. Phonon drag and polarons are left out, and whether the crystal can be so doped or so heated isn't calculated.", "The remaining notes are on the crystal's structure and ground state.", "Without spin–orbit coupling, the gap in r²SCAN+rVV10 of a compound of Pb, Bi or Po can be far wider than the real one, as it is in PbTe and Bi₂Te₃.", "With spin–orbit coupling a gap in r²SCAN+rVV10 is usually too narrow, so it needn't be nearer the real one than the gap without."], "structure": {"cell": {"a": 7.604, "b": 7.715, "c": 9.662, "alpha": 103.99, "beta": 102.38, "gamma": 100.58}, "sites": [["Bi", "2i", 0.0196, 0.1968, 0.2075], ["Al", "2i", 0.2253, 0.3198, 0.6563], ["Br", "2i", 0.0869, 0.7588, 0.4597], ["Br", "2i", 0.2033, 0.9328, 0.0936], ["Br", "2i", 0.2102, 0.469, 0.1444], ["Br", "2i", 0.3194, 0.6314, 0.7926], ["Br", "2i", 0.3186, 0.1559, 0.8154], ["Br", "2i", 0.3672, 0.2589, 0.464]], "relaxed_in": "r²SCAN+rVV10", "starting_structure": "a measured one from the Crystallography Open Database"}, "values": {"net_doping_per_cm3": [1e+18, 1e+19, 1e+20, 1e+21], "seebeck_coefficient_microvolt_per_K": {"300 K": [652, 454, 260, 97], "600 K": [739, 541, 344, 152], "900 K": [780, 581, 383, 187]}, "seebeck_coefficient_with_scattering_by_density_of_states_microvolt_per_K": {"300 K": [582, 384, 189, 23], "600 K": [682, 484, 286, 100], "900 K": [736, 538, 340, 148]}, "seebeck_coefficient_by_axis_microvolt_per_K": {"best conducting": {"300 K": [657, 459, 266, 103], "600 K": [741, 542, 345, 151], "900 K": [773, 575, 376, 177]}, "second": {"300 K": [635, 437, 243, 72], "600 K": [729, 530, 333, 148], "900 K": [789, 591, 394, 205]}, "third": {"300 K": [651, 454, 260, 98], "600 K": [749, 550, 353, 164], "900 K": [801, 603, 405, 212]}}, "conductivity_over_relaxation_time_1e18_per_ohm_m_s": {"300 K": [0.0063, 0.063, 0.59, 3.8], "600 K": [0.0031, 0.031, 0.31, 2.4], "900 K": [0.0021, 0.021, 0.2, 1.8]}, "conductivity_over_relaxation_time_by_axis_1e18_per_ohm_m_s": {"best conducting": {"300 K": [0.013, 0.13, 1.2, 8.1], "600 K": [0.0066, 0.066, 0.64, 5.2], "900 K": [0.0043, 0.043, 0.42, 3.6]}, "second": {"300 K": [0.004, 0.04, 0.37, 2.1], "600 K": [0.0017, 0.017, 0.17, 1.3], "900 K": [0.0011, 0.011, 0.11, 0.97]}, "third": {"300 K": [0.0021, 0.021, 0.2, 1.3], "600 K": [0.0011, 0.011, 0.1, 0.85], "900 K": [0.00076, 0.0076, 0.075, 0.66]}}, "fermi_level_below_the_valence_band_top_eV": {"300 K": [-0.14, -0.08, -0.02, 0.06], "600 K": [-0.35, -0.23, -0.11, 0.02], "900 K": [-0.58, -0.4, -0.22, -0.03]}, "conductivity_mass_in_electron_masses": {"300 K": [4.5, 4.5, 4.8, 7.4], "600 K": [9.0, 9.0, 9.2, 12], "900 K": [14, 14, 14, 16]}, "seebeck_mass_in_electron_masses": {"300 K": [3.4, 3.4, 3.4, 3.5], "600 K": [3.4, 3.4, 3.3, 3.1], "900 K": [3.1, 3.1, 3.0, 2.8]}, "highest_power_factor_over_relaxation_time_1e10_W_per_m_K2_s": {"300 K": 4.9, "600 K": 6.0, "900 K": 6.1}, "doping_at_that_power_factor_per_cm3": {"300 K": 3e+20, "600 K": 6e+20, "900 K": 9e+20}, "seebeck_coefficient_at_that_power_factor_microvolt_per_K": {"300 K": 172, "600 K": 192, "900 K": 196}, "gap_of_these_bands_eV": 2.26}, "ground_state": {"method": "r²SCAN+rVV10", "program": "dft", "energy_above_hull_meV_per_atom": 1, "magnetic_order": "none"}, "notes_on_the_results": {"notes": ["The bands have a gap of 2.26 eV, against a gap of 3.06 eV without spin–orbit coupling.", "Within 0.3 eV of their top, the valence bands have maxima at Γ (one valley), at the zone-boundary point k = (0.5, 0, 0) (one valley, 0.10 eV lower) and at Γ (one valley, 0.21 eV lower). Here k is in the reciprocal axes of the conventional cell. Valleys with a barrier of under 15 meV between them count as one. Where two bands cross, the interpolation can make the crossing look like a valley.", "The sums count the calculated bands' states within 1.2 eV of the band edges, with BoltzTraP2's limit on the Fermi function's argument (fd._FD_XMAX) set to 60. For the second set, our script finds the mean squared velocity at each energy in bins of 0.005 meV, on up to eight randomly shifted k-meshes.", "BoltzTraP2 interpolated the bands from 436 k-points that symmetry leaves distinct, and misses further points near the edges by about 1 meV. The crystal's lattice planes lie up to 9.0 Å apart, so each k-point near a band edge was put on a line of 12 across the zone, at right angles to those planes. As a check, the sums were repeated with lines of half as many, and with a Fourier series that is smoother from one line to the next, each time with other random shifts. That changes the given tables of Seebeck coefficients and conductivities by 1% or less, with a coefficient's size taken as at least 86 μV/K and at most 500."]}, "run_times": {"this_property": ["r²SCAN single point (16 atoms, 18 k-points): 9 s on 4 vCPUs (AMD EPYC).", "r²SCAN single point (16 atoms, 96 k-points): 13 s on 16 vCPUs (AMD EPYC).", "r²SCAN single point with band energies (16 atoms, 18 k-points, bands at 106 k-points): 11 s on 16 vCPUs (AMD EPYC).", "r²SCAN single point with band energies (16 atoms, 18 k-points, bands at 7 k-points): 11 s on 4 vCPUs (AMD EPYC).", "r²SCAN+SOC single point with band energies, 2 runs (16 atoms, 18 k-points): 34 s (bands at 50 k-points) and 49 s (bands at 79 k-points) on 16 vCPUs (AMD EPYC).", "r²SCAN+SOC single point with band energies, 2 runs (16 atoms, 18 k-points): 77 s (bands at 168 k-points) and 2.5 min (bands at 169 k-points) on 16 vCPUs (Intel Xeon).", "BoltzTraP2, band interpolation and Boltzmann transport, 3 runs (16 atoms, 17 bands): from 11 s to 17 s (both of those: 436 irreducible k-points) on 4 vCPUs (AMD EPYC), summing to 43 s.", "BoltzTraP2, band interpolation and search for valleys (16 atoms, 17 bands, 105 irreducible k-points): 2 s on 4 vCPUs (Intel Xeon).", "Together these used 93 vCPU-minutes."]}}